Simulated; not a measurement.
{"formula": "CuNiP2O7", "space_group": "P-1", "property": "altermagnetism and spin splitting", "method": {"name": "r²SCAN+U (U = 3 eV on Cu and 2.4 eV on Ni)", "program": "dft", "known_error": "Its classing of a given order agreed with a second analysis for all 137 antiferromagnets in our tests, so it is as sure as the calculated order and structure."}, "notes": ["In the calculated order, spins are opposed in all of the Cu–Ni pairs at 3.08 Å and in all of the Ni–Ni pairs at 3.24 Å. The real crystal's pattern can be another.", "The remaining notes are on the crystal's structure and ground state.", "In our tests on ten oxides and oxychlorides of divalent Cu, the gap in r²SCAN with a U missed measured ones by 0.4 eV on average, and was from 1.0 too narrow to 0.4 too wide.", "r²SCAN+U can choose the wrong magnetic order, or give one to a crystal that really has none.", "Where Cu is beyond divalent, the gap and the moments can be false: r²SCAN with a U gave both to LaCuO₃, whose films are paramagnetic metals (Wang et al., arXiv:2504.07369, 2025)."], "structure": {"cell": {"a": 5.344, "b": 6.333, "c": 7.364, "alpha": 81.36, "beta": 87.87, "gamma": 71.8}, "sites": [["Cu", "2i", 0.2319, 0.3415, 0.3144], ["Ni", "2i", 0.1621, 0.8415, 0.8537], ["P", "2i", 0.2724, 0.3022, 0.8777], ["P", "2i", 0.319, 0.8109, 0.4123], ["O", "2i", 0.1005, 0.5472, 0.8217], ["O", "2i", 0.1025, 0.1494, 0.927], ["O", "2i", 0.1495, 0.0479, 0.3312], ["O", "2i", 0.1988, 0.6312, 0.3917], ["O", "2i", 0.4035, 0.8062, 0.6107], ["O", "2i", 0.4071, 0.2298, 0.6912], ["O", "2i", 0.4723, 0.2827, 0.0222]], "relaxed_in": "r²SCAN+U (U = 3 eV on Cu and 2.4 eV on Ni)", "starting_structure": "a guess, made by putting other elements into another crystal's structure, and relaxing or resizing it with learned potentials"}, "values": {"is_altermagnet": false, "largest_spin_moment_within_a_sphere_μB": 1.74}, "ground_state": {"method": "r²SCAN+U", "program": "dft", "energy_above_hull_meV_per_atom": 0, "magnetic_order": "antiferromagnetic"}, "notes_on_the_results": {"notes": ["It isn't an altermagnet, since a translation takes one spin's atoms to the other's, which makes the two spins' bands the same at every k-point. None of the orders that were searched is one."]}}